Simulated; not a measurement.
{"formula": "RbTlClF", "space_group": "P3m1", "property": "refractive index and optical absorption", "method": {"name": "r²SCAN+rVV10 by independent particles, moved to HSE06's gap, without excitons, local fields, phonons or spin–orbit coupling", "program": "dft", "known_error": "In our tests on 54 crystals with direct gaps over 1.2 eV, it missed the refractive index measured below the gap by 3% on average, while Abbe numbers were about a quarter too high, and absorption near the edge was often only half the measured."}, "notes": ["If p, d or f levels of Tl form a band edge, spin–orbit coupling mixes them, which can shrink the spread between polarisations.", "The onsets share the error of HSE06's gap. In our tests on ten halides of Tl or Pb, HSE06 without spin–orbit coupling missed the measured gap by 0.3 eV on average, either way.", "In our tests on five halides of Tl or Pb, HSE06's gap with the coupling was 0.4 to 1.0 eV narrower than the measured one.", "The remaining notes are on the crystal's structure and ground state.", "Without spin–orbit coupling, the gap in r²SCAN+rVV10 of a halide of Tl or Pb is typically about 10% too narrow.", "With spin–orbit coupling a gap in r²SCAN+rVV10 is usually too narrow, so it needn't be nearer the real one than the gap without."], "caution": "Some of these results are doubtful; see the notes after them.", "structure": {"cell": {"a": 4.073, "c": 7.342}, "sites": [["Rb", "1a", 0, 0, 0], ["Tl", "1b", "1/3", "2/3", 0.421], ["Cl", "1c", "2/3", "1/3", 0.6961], ["F", "1c", "2/3", "1/3", 0.1992]], "relaxed_in": "r²SCAN+rVV10", "starting_structure": "a calculated one from the Alexandria database"}, "values": {"refractive_index_at_long_wavelengths": 1.82, "electronic_permittivity": 3.3, "refractive_index_at_589_nm": 1.86, "refractive_index_at_589_nm_by_polarisation": {"across c": 1.86, "along c": 1.87}, "birefringence_at_long_wavelengths": 0.014, "birefringence_at_589_nm": 0.011, "abbe_number": 25, "onset_of_direct_absorption_at_1_per_μm_eV": 4.74, "onset_above_band_gap_eV": 0.09, "onset_of_direct_absorption_at_10_per_μm_eV": 4.82, "direct_absorption_at_589_nm_per_μm": 0, "efficiency_of_an_ideal_solar_cell_0.5_μm_thick_by_direct_absorption_percent": 0.0}, "ground_state": {"method": "r²SCAN+rVV10", "program": "dft", "energy_above_hull_meV_per_atom": 68, "magnetic_order": "none"}, "notes_on_the_results": {"notes": ["Every transition is moved up by 0.68 eV, which makes the least direct gap 4.74 eV, as in HSE06. The band gap in HSE06 is 4.65 eV, and without phonons nothing is absorbed between the two.", "The transition across r²SCAN+rVV10's least direct gap, at L, is allowed: its Kane energy 2|p|²/m is 1.34 eV, as a mean over polarisations (2.0 across c and 0.06 along c).", "Some polarisation reaches 1 per μm at 4.74 eV, and at 4.90 eV all of them do, a spread of 0.16 eV. By axis, it is first reached at 4.74 eV across c and 4.90 eV along c.", "Up to 12 eV, the mean ε₂, smoothed by 0.1 eV, has peaks of 3.2 at 5.0 eV, 5.9 at 6.9 eV, 4.5 at 8.6 eV and 2.3 at 10.5 eV.", "Spin–orbit coupling, which is left out, narrows the least direct gap by 0.22 eV, and may move the onsets by as much."]}, "run_times": {"this_property": ["HSE06 single point with band energies (4 atoms, 75 k-points, bands at 5 k-points): 16 s on 16 vCPUs (Intel Xeon).", "r²SCAN+rVV10 single point with independent-particle optics (4 atoms, 196 k-points, 38 bands, k·p interpolation between the k-points): 28 s on 4 vCPUs (Intel Xeon).", "r²SCAN+rVV10 single point with independent-particle optics (4 atoms, 196 k-points, 1 k-point for the optics, 11 empty bands): 20 s on 4 vCPUs (Intel Xeon).", "Together these used 7.5 vCPU-minutes."]}}